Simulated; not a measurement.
{"material": "Pt(111) on MgAl₂O₄(001) (spinel structure)", "family": "metal films on oxides and halides", "design": {"metal": "Pt(111)", "substrate": "MgAl2O4(001)"}, "interface": "Pt(111) on MgAl₂O₄(001) (spinel structure)", "metal_structure": "fcc", "model": "A clean film on a clean face, at 0 K. It is strained to a common cell with at least six of its atoms to a layer, and never to a smaller one or a multiple of that, even where the two lattices match, so it usually meets the face at many different sites. The work of adhesion is the work to part them, or twice the metal's surface energy if that is less. The contact angle follows from it by the Young–Dupré equation.", "method": "r²SCAN+rVV10 with PAW at 450 eV, in the DFT code. The learned potential PET-MAD searched for the face's reconstruction and the film's placing, and DFT relaxed the lowest that it found, with the ceramic's lower half held and the film's outer layers rigid. There is no dipole correction. Each material's crystal and surface energy, and an insulator's band edges, were calculated once beforehand, and aren't among this design's timed runs.", "check_against_measurements": {"summary": "The work of adhesion was compared with published wetting, mostly read at second hand (Harding 1970, Ogino 1973, Li 1992, Gladkikh 2015, and others). Nearly all is of liquid drops, whose works were divided by 0.78, the median ratio of the liquids' measured tensions to the calculated surface energies. On 46 pairs, changes were 0.73 J/m² off, against 0.84 for predicting none, but changes of substrate alone were no better than predicting none, and Fe, Co and Ni on silica came out about 1 J/m² too low. So the least change is supported only for a change of metal. A single contact angle, fitted to all pairs, does better, at 0.60. Pairs that reacted in the laboratory were left out, though some are allowed here, such as Ti on MgO. The angle was not scored, and the height and the barrier are unchecked. Three pairs that were found later, on Y₂O₃ and BaTiO₃, were missed by 0.4 to 0.6 J/m², and leave those figures nearly as they are. Only 16 of the listed crystals were compared, so the rest are unchecked, as are films of Sb, Bi and compounds.", "properties": {"work of adhesion": {"bar": "missed, with an error in a change of 0.73 J/m² where at most 0.45 was allowed, and 73% of signs right where 80% were needed", "least_change_taken_as_resolved": "0.8 J/m²"}}, "failed": {"a work of adhesion's change between two substrates": "an error in a change of 0.68 J/m², against a bar of 0.45 and 0.60 for predicting no change"}}, "warnings": ["To fit the cell, the film is strained by over 7% in one direction, far more than a thick film would hold. The work to part is that strained film's, while the metal's surface energy, which sets the contact angle and caps the work of adhesion, is the unstrained one."], "work_of_adhesion_J_per_m2": 0.92, "work_to_part_J_per_m2": 0.92, "work_to_part_before_sides_relax_J_per_m2": 1.2, "work_to_part_by_PET_MAD_J_per_m2": 0.58, "contact_angle_degrees": 124, "metal_surface_energy_J_per_m2": 2.1, "ceramic_surface_energy_mean_of_both_faces_J_per_m2": 1.57, "first_layer_above_highest_ceramic_atom_angstrom": 2.4, "first_layer_to_nearest_ceramic_atom": {"Pt–Mg": {"least_angstrom": 3.0, "mean_angstrom": 3.54}, "Pt–O": {"least_angstrom": 2.2, "mean_angstrom": 2.87}, "Pt–Al": {"least_angstrom": 2.7, "mean_angstrom": 3.3}}, "area_angstrom2": 130.2, "film_principal_strains": [0.0615, -0.0807], "angle_as_laid_between_film_shortest_in_plane_bond_and_face_shortest_repeat_degrees": 8.1, "k_mesh": [2, 2, 1], "electron_barrier_with_HSE06_edges_eV": 4.13, "ceramic_HSE06_gap_on_its_mesh_eV": 7.25, "barrier_range_over_the_middle_atoms_eV": 0.67, "barrier_definition": "The bulk's HSE06 conduction edge, lined up on the electrostatic potential at the slab's middle atoms, less the slab's r²SCAN+rVV10 Fermi level. The range is the span of those atoms' line-ups. That span is between single sites of a thin, relaxed slab, and isn't the mean's error. In 101 test designs the innermost atoms alone moved the mean by at most about 0.25 eV.", "bulk_HSE06_and_r2SCAN_edges_seconds_on_16_CPUs": 7, "structure_relaxed_by_PET_MAD": {"cell_angstrom": [[0.0, 11.412, 0.0], [-11.412, 0.0, 0.0], [0.0, 0.0, 26.933]], "elements": ["Mg", "Mg", "O", "O", "O", "O", "O", "O", "O", "O", "Al", "Al", "Al", "Al", "Al", "Al", "Al", "Al", "O", "O", "O", "O", "O", "O", "O", "O", "Mg", "Mg", "Mg", "Mg", "O", "O", "O", "O", "O", "O", "O", "O", "Al", "Al", "Al", "Al", "Al", "Al", "Al", "Al", "O", "O", "O", "O", "O", "O", "O", "O", "Mg", "Mg", "Mg", "Mg", "O", "O", "O", "O", "O", "O", "O", "O", "Al", "Al", "Al", "Al", "Al", "Al", "Al", "Al", "O", "O", "O", "O", "O", "O", "O", "O", "Mg", "Mg", "Mg", "Mg", "O", "O", "O", "O", "O", "O", "O", "O", "Al", "Al", "Al", "Al", "Al", "Al", "Al", "Al", "O", "O", "O", "O", "O", "O", "O", "O", "Mg", "Mg", "Pt", "Pt", "Pt", "Pt", "Pt", "Pt", "Pt", "Pt", "Pt", "Pt", "Pt", "Pt", "Pt", "Pt", "Pt", "Pt", "Pt", "Pt", "Pt", "Pt", "Pt", "Pt", "Pt", "Pt", "Pt", "Pt", "Pt", "Pt", "Pt", "Pt", "Pt", "Pt", "Pt", "Pt", "Pt", "Pt", "Pt", "Pt", "Pt", "Pt", "Pt", "Pt", "Pt", "Pt", "Pt", "Pt", "Pt", "Pt", "Pt", "Pt", "Pt", "Pt", "Pt", "Pt", "Pt", "Pt", "Pt", "Pt", "Pt", "Pt", "Pt", "Pt", "Pt", "Pt", "Pt", "Pt", "Pt", "Pt", "Pt", "Pt", "Pt", "Pt", "Pt", "Pt", "Pt", "Pt", "Pt", "Pt", "Pt", "Pt"], "positions_angstrom": [[-7.124, 7.127, 5.718], [-1.418, 1.421, 5.718], [-0.004, 11.315, 5.502], [-5.71, 5.609, 5.502], [-11.408, 5.427, 5.536], [-5.702, 11.133, 5.536], [-0.007, 8.838, 5.535], [-5.713, 3.132, 5.535], [-11.412, 2.95, 5.5], [-5.706, 8.656, 5.5], [-7.097, 4.261, 5.802], [-1.391, 9.968, 5.802], [-1.378, 4.291, 5.783], [-7.084, 9.997, 5.783], [-10.022, 4.299, 5.802], [-4.316, 10.005, 5.802], [-4.329, 4.267, 5.784], [-10.035, 9.973, 5.784], [-8.476, 5.534, 5.738], [-2.77, 11.24, 5.738], [-2.94, 5.535, 5.719], [-8.646, 11.241, 5.719], [-8.646, 3.025, 5.738], [-2.94, 8.731, 5.738], [-2.769, 3.024, 5.719], [-8.475, 8.73, 5.719], [-0.001, 7.133, 6.464], [-5.707, 1.427, 6.464], [-9.993, 1.432, 5.716], [-4.287, 7.138, 5.716], [-9.812, 4.295, 7.634], [-4.106, 10.001, 7.634], [-4.114, 4.265, 7.608], [-9.82, 9.971, 7.608], [-7.307, 4.264, 7.634], [-1.601, 9.97, 7.634], [-1.593, 4.294, 7.608], [-7.299, 10.0, 7.608], [-8.536, 2.854, 7.757], [-2.83, 8.56, 7.757], [-2.88, 2.859, 7.715], [-8.586, 8.565, 7.715], [-2.826, 5.7, 7.714], [-8.533, 11.407, 7.714], [-8.584, 5.705, 7.757], [-2.878, 11.411, 7.757], [-1.541, 7.128, 7.762], [-7.247, 1.422, 7.762], [-7.348, 7.136, 7.731], [-1.642, 1.43, 7.731], [-4.065, 7.128, 7.731], [-9.771, 1.422, 7.731], [-9.873, 7.137, 7.762], [-4.167, 1.431, 7.762], [0.0, 9.986, 8.686], [-5.706, 4.28, 8.686], [0.0, 4.28, 8.686], [-5.706, 9.986, 8.686], [-2.848, 8.349, 9.633], [-8.575, 2.629, 9.663], [-8.576, 8.439, 9.603], [-2.853, 2.738, 9.584], [-2.842, 5.824, 9.584], [-8.57, 0.119, 9.601], [-8.58, 5.926, 9.657], [-2.858, 0.211, 9.63], [-9.991, 1.403, 9.578], [-4.291, 7.119, 9.615], [-9.992, 7.157, 9.632], [-4.297, 1.443, 9.656], [-1.43, 7.113, 9.657], [-7.116, 1.408, 9.666], [-1.438, 1.448, 9.62], [-7.12, 7.148, 9.623], [0.02, 2.671, 9.784], [-5.742, 8.393, 9.744], [-11.362, 8.402, 9.807], [-5.699, 2.689, 9.772], [0.016, 5.881, 9.81], [-5.743, 0.157, 9.773], [-11.363, 0.169, 9.776], [-5.698, 5.878, 9.739], [-8.501, 5.706, 11.706], [-2.888, 11.409, 11.691], [-2.878, 4.28, 10.818], [-8.533, 9.985, 10.829], [-1.303, 7.206, 11.588], [-6.972, 1.492, 11.625], [-1.308, 1.364, 11.563], [-6.97, 7.062, 11.601], [-10.191, 1.474, 11.748], [-4.44, 7.198, 11.57], [-10.173, 7.048, 11.739], [-4.44, 1.353, 11.593], [-0.103, 5.698, 11.665], [-5.734, 11.375, 11.634], [-11.457, 11.393, 11.625], [-5.662, 5.687, 11.606], [-11.47, 8.601, 11.649], [-5.666, 2.879, 11.638], [-0.103, 2.852, 11.647], [-5.737, 8.583, 11.609], [-10.102, 4.255, 11.884], [-4.402, 9.979, 11.755], [-10.234, 9.981, 11.84], [-4.536, 4.285, 11.772], [-1.324, 10.0, 11.729], [-7.027, 4.277, 11.827], [-1.194, 4.278, 11.74], [-6.894, 9.976, 11.841], [-2.899, 8.553, 11.698], [-8.514, 2.836, 11.715], [-18.714, 9.831, 14.61], [-14.271, 9.914, 14.54], [-16.495, 11.321, 14.537], [-18.708, 12.706, 14.689], [-9.805, 10.104, 13.953], [-12.029, 11.389, 14.467], [-14.264, 12.775, 14.53], [-16.482, 14.169, 14.53], [-18.704, 15.552, 14.668], [-9.793, 12.938, 14.003], [-12.03, 14.224, 14.476], [-14.248, 15.64, 14.529], [-16.478, 17.03, 14.538], [-18.718, 6.968, 14.67], [-9.81, 15.796, 14.044], [-12.014, 17.124, 14.461], [-14.254, 7.074, 14.524], [-16.499, 8.442, 14.539], [-9.784, 7.271, 13.938], [-12.018, 8.536, 14.47], [-18.039, 8.562, 16.956], [-13.449, 8.261, 16.874], [-15.719, 9.8, 16.899], [-18.026, 11.393, 16.97], [-9.084, 8.086, 16.329], [-11.202, 9.59, 16.855], [-13.456, 11.103, 16.884], [-15.718, 12.655, 16.897], [-18.016, 14.261, 16.967], [-9.069, 10.932, 16.326], [-11.208, 12.421, 16.853], [-13.449, 13.952, 16.882], [-15.704, 15.508, 16.895], [-18.01, 17.112, 16.972], [-9.073, 13.782, 16.406], [-11.215, 15.293, 16.844], [-13.446, 16.814, 16.874], [-15.708, 6.954, 16.899], [-9.064, 16.638, 16.429], [-11.208, 6.742, 16.852], [-17.237, 7.142, 19.166], [-12.672, 6.572, 19.166], [-14.954, 8.283, 19.166], [-17.237, 9.995, 19.166], [-8.107, 6.001, 19.166], [-10.389, 7.713, 19.166], [-12.672, 9.425, 19.166], [-14.954, 11.136, 19.166], [-17.237, 12.848, 19.166], [-8.107, 8.854, 19.166], [-10.389, 10.566, 19.166], [-12.672, 12.278, 19.166], [-14.954, 13.99, 19.166], [-17.237, 15.701, 19.166], [-8.107, 11.707, 19.166], [-10.389, 13.419, 19.166], [-12.672, 15.131, 19.166], [-14.954, 16.842, 19.166], [-8.107, 14.56, 19.166], [-10.389, 16.272, 19.166], [-18.758, 10.185, 21.433], [-14.193, 9.615, 21.433], [-16.476, 11.327, 21.433], [-18.758, 13.038, 21.433], [-9.628, 9.044, 21.433], [-11.911, 10.756, 21.433], [-14.193, 12.468, 21.433], [-16.476, 14.18, 21.433], [-18.758, 15.892, 21.433], [-9.628, 11.897, 21.433], [-11.911, 13.609, 21.433], [-14.193, 15.321, 21.433], [-16.476, 17.033, 21.433], [-18.758, 7.332, 21.433], [-9.628, 14.75, 21.433], [-11.911, 16.462, 21.433], [-14.193, 6.762, 21.433], [-16.476, 8.474, 21.433], [-9.628, 6.191, 21.433], [-11.911, 7.903, 21.433]]}, "structure_relaxed_by_DFT": {"cell_angstrom": [[0.0, 11.412, 0.0], [-11.412, 0.0, 0.0], [0.0, 0.0, 26.933]], "elements": ["Mg", "Mg", "O", "O", "O", "O", "O", "O", "O", "O", "Al", "Al", "Al", "Al", "Al", "Al", "Al", "Al", "O", "O", "O", "O", "O", "O", "O", "O", "Mg", "Mg", "Mg", "Mg", "O", "O", "O", "O", "O", "O", "O", "O", "Al", "Al", "Al", "Al", "Al", "Al", "Al", "Al", "O", "O", "O", "O", "O", "O", "O", "O", "Mg", "Mg", "Mg", "Mg", "O", "O", "O", "O", "O", "O", "O", "O", "Al", "Al", "Al", "Al", "Al", "Al", "Al", "Al", "O", "O", "O", "O", "O", "O", "O", "O", "Mg", "Mg", "Mg", "Mg", "O", "O", "O", "O", "O", "O", "O", "O", "Al", "Al", "Al", "Al", "Al", "Al", "Al", "Al", "O", "O", "O", "O", "O", "O", "O", "O", "Mg", "Mg", "Pt", "Pt", "Pt", "Pt", "Pt", "Pt", "Pt", "Pt", "Pt", "Pt", "Pt", "Pt", "Pt", "Pt", "Pt", "Pt", "Pt", "Pt", "Pt", "Pt", "Pt", "Pt", "Pt", "Pt", "Pt", "Pt", "Pt", "Pt", "Pt", "Pt", "Pt", "Pt", "Pt", "Pt", "Pt", "Pt", "Pt", "Pt", "Pt", "Pt", "Pt", "Pt", "Pt", "Pt", "Pt", "Pt", "Pt", "Pt", "Pt", "Pt", "Pt", "Pt", "Pt", "Pt", "Pt", "Pt", "Pt", "Pt", "Pt", "Pt", "Pt", "Pt", "Pt", "Pt", "Pt", "Pt", "Pt", "Pt", "Pt", "Pt", "Pt", "Pt", "Pt", "Pt", "Pt", "Pt", "Pt", "Pt", "Pt", "Pt"], "positions_angstrom": [[-7.124, 7.127, 5.718], [-1.418, 1.421, 5.718], [-0.004, 11.315, 5.502], [-5.71, 5.609, 5.502], [-11.408, 5.427, 5.536], [-5.702, 11.133, 5.536], [-0.007, 8.838, 5.535], [-5.713, 3.132, 5.535], [-11.412, 2.95, 5.5], [-5.706, 8.656, 5.5], [-7.097, 4.261, 5.802], [-1.391, 9.968, 5.802], [-1.378, 4.291, 5.783], [-7.084, 9.997, 5.783], [-10.022, 4.299, 5.802], [-4.316, 10.005, 5.802], [-4.329, 4.267, 5.784], [-10.035, 9.973, 5.784], [-8.476, 5.534, 5.738], [-2.77, 11.24, 5.738], [-2.94, 5.535, 5.719], [-8.646, 11.241, 5.719], [-8.646, 3.025, 5.738], [-2.94, 8.731, 5.738], [-2.769, 3.024, 5.719], [-8.475, 8.73, 5.719], [-0.001, 7.133, 6.464], [-5.707, 1.427, 6.464], [-9.993, 1.432, 5.716], [-4.287, 7.138, 5.716], [-9.812, 4.295, 7.634], [-4.106, 10.001, 7.634], [-4.114, 4.265, 7.608], [-9.82, 9.971, 7.608], [-7.307, 4.264, 7.634], [-1.601, 9.97, 7.634], [-1.593, 4.294, 7.608], [-7.299, 10.0, 7.608], [-8.536, 2.854, 7.757], [-2.83, 8.56, 7.757], [-2.88, 2.859, 7.715], [-8.586, 8.565, 7.715], [-2.826, 5.7, 7.714], [-8.533, 11.407, 7.714], [-8.584, 5.705, 7.757], [-2.878, 11.411, 7.757], [-1.541, 7.128, 7.762], [-7.247, 1.422, 7.762], [-7.348, 7.136, 7.731], [-1.642, 1.43, 7.731], [-4.065, 7.128, 7.731], [-9.771, 1.422, 7.731], [-9.873, 7.137, 7.762], [-4.167, 1.431, 7.762], [0.0, 9.986, 8.686], [-5.706, 4.28, 8.686], [0.0, 4.28, 8.686], [-5.706, 9.986, 8.686], [-2.851, 8.35, 9.618], [-8.568, 2.631, 9.665], [-8.572, 8.438, 9.61], [-2.859, 2.734, 9.577], [-2.847, 5.828, 9.578], [-8.564, 0.117, 9.607], [-8.575, 5.923, 9.665], [-2.862, 0.212, 9.619], [-9.988, 1.403, 9.585], [-4.294, 7.118, 9.605], [-9.99, 7.156, 9.633], [-4.299, 1.445, 9.647], [-1.426, 7.115, 9.641], [-7.121, 1.406, 9.662], [-1.431, 1.446, 9.603], [-7.125, 7.148, 9.622], [0.023, 2.669, 9.761], [-5.753, 8.396, 9.755], [-11.354, 8.402, 9.794], [-5.712, 2.69, 9.784], [0.024, 5.885, 9.793], [-5.752, 0.153, 9.783], [-11.358, 0.166, 9.76], [-5.71, 5.876, 9.751], [-8.526, 5.721, 11.712], [-2.877, 11.407, 11.649], [-2.88, 4.281, 10.789], [-8.544, 9.984, 10.841], [-1.309, 7.21, 11.548], [-6.973, 1.487, 11.631], [-1.308, 1.363, 11.525], [-6.971, 7.059, 11.612], [-10.179, 1.478, 11.706], [-4.429, 7.202, 11.55], [-10.172, 7.052, 11.738], [-4.428, 1.354, 11.573], [-0.102, 5.708, 11.644], [-5.728, 11.381, 11.644], [-11.447, 11.392, 11.603], [-5.647, 5.709, 11.625], [-11.457, 8.598, 11.632], [-5.653, 2.86, 11.656], [-0.098, 2.85, 11.618], [-5.73, 8.578, 11.622], [-10.085, 4.254, 11.9], [-4.404, 9.981, 11.714], [-10.23, 9.98, 11.859], [-4.544, 4.287, 11.728], [-1.328, 10.001, 11.665], [-7.049, 4.27, 11.924], [-1.187, 4.281, 11.674], [-6.906, 9.974, 11.888], [-2.886, 8.562, 11.65], [-8.538, 2.811, 11.714], [-18.722, 9.933, 14.406], [-14.284, 9.919, 14.415], [-16.508, 11.356, 14.391], [-18.743, 12.771, 14.563], [-9.842, 10.053, 14.023], [-12.063, 11.395, 14.286], [-14.279, 12.787, 14.411], [-16.515, 14.172, 14.393], [-18.707, 15.651, 14.404], [-9.837, 12.887, 14.063], [-12.065, 14.23, 14.298], [-14.28, 15.624, 14.407], [-16.489, 17.068, 14.382], [-18.732, 7.066, 14.573], [-9.858, 15.738, 14.096], [-12.062, 17.108, 14.285], [-14.265, 7.084, 14.401], [-16.518, 8.47, 14.397], [-9.822, 7.208, 14.058], [-12.049, 8.54, 14.29], [-17.992, 8.573, 16.771], [-13.45, 8.235, 16.709], [-15.705, 9.803, 16.732], [-17.984, 11.383, 16.779], [-9.061, 8.074, 16.462], [-11.233, 9.584, 16.653], [-13.451, 11.091, 16.712], [-15.711, 12.657, 16.738], [-17.998, 14.281, 16.765], [-9.042, 10.909, 16.386], [-11.218, 12.413, 16.646], [-13.444, 13.931, 16.719], [-15.701, 15.501, 16.725], [-17.971, 17.078, 16.775], [-9.063, 13.794, 16.452], [-11.236, 15.291, 16.645], [-13.456, 16.791, 16.708], [-15.708, 6.951, 16.733], [-9.04, 16.633, 16.451], [-11.234, 6.716, 16.644], [-17.231, 7.156, 18.982], [-12.666, 6.585, 18.982], [-14.949, 8.297, 18.982], [-17.231, 10.009, 18.982], [-8.102, 6.015, 18.982], [-10.384, 7.727, 18.982], [-12.666, 9.438, 18.982], [-14.949, 11.15, 18.982], [-17.231, 12.862, 18.982], [-8.102, 8.868, 18.982], [-10.384, 10.58, 18.982], [-12.666, 12.292, 18.982], [-14.949, 14.003, 18.982], [-17.231, 15.715, 18.982], [-8.102, 11.721, 18.982], [-10.384, 13.433, 18.982], [-12.666, 15.144, 18.982], [-14.949, 16.856, 18.982], [-8.102, 14.574, 18.982], [-10.384, 16.286, 18.982], [-18.753, 10.199, 21.248], [-14.188, 9.629, 21.248], [-16.471, 11.34, 21.248], [-18.753, 13.052, 21.248], [-9.623, 9.058, 21.248], [-11.906, 10.77, 21.248], [-14.188, 12.482, 21.248], [-16.471, 14.194, 21.248], [-18.753, 15.905, 21.248], [-9.623, 11.911, 21.248], [-11.906, 13.623, 21.248], [-14.188, 15.335, 21.248], [-16.471, 17.046, 21.248], [-18.753, 7.346, 21.248], [-9.623, 14.764, 21.248], [-11.906, 16.476, 21.248], [-14.188, 6.776, 21.248], [-16.471, 8.487, 21.248], [-9.623, 6.205, 21.248], [-11.906, 7.917, 21.248]]}, "run_times": ["search of a film's placings with PET-MAD (192 atoms): 157 s on 16 vCPUs (Intel Xeon).", "r²SCAN+rVV10 relaxation of a slab, 5 runs (80 to 192 atoms): 48 to 730 s each on 16 vCPUs (AMD EPYC, Intel Xeon).", "r²SCAN+rVV10 levels of a slab (192 atoms): 182 s on 16 vCPUs (AMD EPYC)."]}